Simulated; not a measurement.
{"formula": "RbPu(SO4)2", "space_group": "P2/c", "property": "magnetic ordering temperature, exchange couplings and magnons", "method": {"name": "r²SCAN+U (U = 1 eV on Pu) fit to collinear orders' energies, with a classical Monte Carlo", "program": "The DFT code and UppASD 6.0.2", "known_error": "Our tests had too few crystals with such spins to give its error."}, "notes": ["The couplings are from the energies of collinear orders, with the relaxed crystal held. 14 runs were made, in cells of up to 48 atoms. The k-meshes have 12 to 24 points.", "The Curie–Weiss temperature is much rougher than an ordering temperature, and can have the wrong sign where couplings compete.", "With the same couplings, quantum spins S would have mean-field and Curie–Weiss temperatures (S + 1)/S times as large as these classical ones.", "With a U the couplings and magnons may still be too strong. Classical spins order too low, which can hide that in the temperature.", "The remaining notes are on the crystal's structure and ground state.", "With spin–orbit coupling a gap in r²SCAN+U is usually too narrow, so it needn't be nearer the real one than the gap without.", "r²SCAN+U can choose the wrong magnetic order, or give one to a crystal that really has none."], "caution": "Some of these results are doubtful; see the notes after them.", "values": {"neel_temperature_K": null}, "structure": {"cell": {"a": 8.911, "b": 5.283, "c": 7.941, "beta": 94.94}, "sites": [["Rb", "2e", 0, 0.1999, 0.25], ["Pu", "2f", 0.5, 0.1268, 0.25], ["S", "4g", 0.2765, 0.305, 0.8441], ["O", "4g", 0.1378, 0.2923, 0.9257], ["O", "4g", 0.274, 0.1348, 0.6945], ["O", "4g", 0.3084, 0.4317, 0.2937], ["O", "4g", 0.4112, 0.211, 0.9568]], "relaxed_in": "r²SCAN+U (U = 1 eV on Pu)", "starting_structure": "a guess, made by putting other elements into another crystal's structure, and relaxing or resizing it with learned potentials"}, "ground_state": {"method": "r²SCAN+U", "program": "dft", "energy_above_hull_meV_per_atom": 0, "magnetic_order": "antiferromagnetic"}, "notes_on_the_results": {"notes": ["Because of the f moments of Pu, none of the figures below is given as a value.", "They are fitted to E = −Σ J e·e over pairs of unit vectors, so a positive J favours parallel spins. There are 5 couplings, out to 8.9 Å, which take in those of longer bonds. Of the couplings, 1 is too small to tell from none, and taken as none. The fit has no separate term for one bond within that reach, at 7.72 Å, so its coupling is either missing or taken in by others. The fit misses the energies by 0.00 meV per spin, where those energies span 1.5 meV per spin. The spins are Pu 5.0 μB, by the orders' net moments. Spin–orbit coupling is left out, and the functional describes the f moments of Pu badly, so what follows may be far from the truth.", "The chief couplings in meV, each with the first atom's number of such neighbours and how their spins lie: Pu–Pu −0.56 (2 at 4.19 Å, opposed), +0.18 (2 at 5.28 Å, parallel), +0.08 (2 at 5.60 Å, opposed), 0.00 (2 at 7.94 Å, parallel).", "All of one atom's couplings add up to: Pu +1.33 meV. In such a sum each counts as positive where it favours this order. In the model, parallel spins lie 0.96 meV per spin above this order, with the structure held.", "In the model this order is stable against every small turn, so no spiral, canting or other order lies lower.", "In a classical Monte Carlo (UppASD) it orders at 1.6 K, against 5.1 K in mean field. In one direction its order has next to no stiffness, since its layers or chains are hardly coupled or since couplings cancel, and a lone layer or chain of such spins never quite orders. So the Monte Carlo's figure is only an estimate: the temperature at which the order spreads across the finite sample that was simulated, or across one of its layers. Whether and where the real crystal orders would depend on its anisotropy and on quantum fluctuations, which are left out. The Curie–Weiss temperature is −2.3 K for these classical spins.", "Magnons, by UppASD's linear spin-wave theory without anisotropy: their band is 0.68 meV wide, and long waves travel at 0.23 km/s in the fastest direction. The long waves' speed in the slowest direction couldn't be settled.", "The remaining notes are on the crystal's structure and ground state.", "The ground state's moments on plutonium are the spins alone, without the orbital moments that spin–orbit coupling brings. The real moments on plutonium, and their order, may be quite different, or they may vanish.", "The ground state's band edges weren't searched for again with spin–orbit coupling, so its gap with that may be too wide."]}, "run_times": {"this_property": ["r²SCAN+U single point, 12 runs (48 atoms, spin-polarised): from 25 s (12 k-points) to 2.1 min (18 k-points) on 16 vCPUs, summing to 9.6 min.", "r²SCAN+U single point, 2 runs (24 atoms, 24 k-points, spin-polarised): 93 s to 2.7 min each on 4 vCPUs (Intel Xeon).", "UppASD, classical Heisenberg Monte Carlo temperature scan with the model's ground state and spin waves (4 spins and 16 couplings per cell, supercells of some thousands of spins): 45 s on 16 vCPUs (AMD EPYC).", "Together these used 3.0 vCPU-hours."]}}